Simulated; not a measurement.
{"formula": "TlMnZrTe3", "space_group": "Cmcm", "property": "orbital make-up of the electronic states", "method": {"name": "r²SCAN+rVV10, with Löwdin's projections of the states", "program": "our DFT code", "known_error": "In our tests on 61 crystals, our DFT code and VASP agreed within 0.05 eV on a centre and 1 point on a share nine times in ten, but another choice of orbitals often changes a share by 10 to 60% of itself, and typically moves a centre by 0.1 eV, or by 0.3 for an early metal's d and 0.7 for a metal's p."}, "notes": ["Our DFT code projects the states on free atoms' orbitals, made orthogonal by Löwdin's method, and our own script averages over energy, so counts and shares are approximate.", "A shell's centre is the mean energy of the middle 80% of its filled states, over all its element's atoms, and its marks are the means around their 10% and 90% points. Its count includes its share of the bonds, so a formally empty shell has one too.", "Energies are from the Fermi level, and states are counted down to −12 eV, or −17 for Tl 6s, Tl 6p, Zr 4d, Te 5s and Te 5p. A shell may have gaps between its marks, so its centre is a mean and needn't be a level. Weight in a distant band can pull a mark far out, and the centre too.", "Densities of states are of both spins, and are converged to about 5%, except beside narrow peaks and in dips. Those at the Fermi level are averaged over about 0.1 eV, so beside a steep edge they take in its tail.", "The rest of the states lies in shells that aren't named, such as most elements' outer s, or in no orbital, as between the atoms. Most metals' empty p shells aren't projected on, so their neighbours' counts and shares take in part of that weight.", "These states are calculated without spin–orbit coupling, which would split Te 5p and Tl 6p.", "The remaining notes are on the crystal's structure and ground state.", "r²SCAN+rVV10 can give a metal moments that are too large, or that the real one lacks, and can choose the wrong order."], "caution": "The crystal's structure or ground state is in some doubt; see the notes after the results.", "structure": {"cell": {"a": 4.14, "b": 15.256, "c": 10.962}, "sites": [["Tl", "4c", 0, 0.2454, 0.25], ["Mn", "4c", 0, 0.5418, 0.25], ["Zr", "4a", 0, 0, 0], ["Te", "4c", 0, 0.928, 0.25], ["Te", "8f", 0, 0.3649, 0.5442]], "relaxed_in": "r²SCAN+rVV10", "starting_structure": "a calculated one from the Alexandria database"}, "values": {"filled_shells": {"Tl 6s": {"electrons_per_atom": 1.9, "centre_eV": -5.7, "lower_mark_eV": -6.9, "upper_mark_eV": -2.3}, "Tl 6p": {"electrons_per_atom": 1.1, "centre_eV": null, "lower_mark_eV": null, "upper_mark_eV": -1.6}, "Mn 3d": {"electrons_per_atom": 5.5, "centre_eV": -3.45, "lower_mark_eV": -4.6, "upper_mark_eV": -1.5}, "Zr 4d": {"electrons_per_atom": 3.0, "centre_eV": -2.72, "lower_mark_eV": null, "upper_mark_eV": -0.3}, "Te 5s": {"electrons_per_atom": 1.8, "centre_eV": -11.67, "lower_mark_eV": -12.4, "upper_mark_eV": -9.0}, "Te 5p": {"electrons_per_atom": 4.5, "centre_eV": -3.19, "lower_mark_eV": -5.2, "upper_mark_eV": -1.5}}, "states_at_the_fermi_level_per_eV_per_atom": 0.35, "mean_states_per_eV_per_atom_in_ranges_from_the_fermi_level": {"−1.5 to 0 eV": 0.32, "−0.3 to 0 eV": 0.29, "0 to 0.3 eV": 0.3, "0 to 1.5 eV": 0.59}, "shares_at_the_fermi_level_percent": {"Zr 4d": 61, "Mn 3d": 19, "Te 5p": 10, "Tl 6p": 5, "Te 5s": 1, "the rest": 5}, "states_at_the_fermi_level_per_eV_per_atom_of_its_element": {"Tl 6s": 0.008, "Tl 6p": 0.1, "Mn 3d": 0.38, "Zr 4d": 1.25, "Te 5s": 0.005, "Te 5p": 0.068}}, "ground_state": {"method": "r²SCAN+rVV10", "program": "our DFT code", "energy_above_hull_meV_per_atom": 8, "magnetic_order": "ferrimagnetic", "kind_of_order_is_decided_in_this_method": false}, "notes_on_the_results": {"notes": ["Part of Tl 6p lies far down, among the s bands, which pull its lower mark down to −11.9 eV, and can pull its centre too, which comes out at −5.11 eV, so neither is given as a value.", "Part of Zr 4d lies far down, among the s bands, which pull its lower mark down to −7.2 eV, so that isn't given as a value.", "Within 1.5 eV of the Fermi level the density of states, per eV and atom and averaged over about 0.1 eV, is highest (1.10) at the upper end of that range. Within 1.5 eV of the Fermi level it is lowest (0.17) at −0.70 eV.", "The remaining notes are on the crystal's structure and ground state.", "The magnetic order is undecided, since the lowest states are too close to rank with confidence."]}, "run_times": {"this_property": ["Our DFT code, r²SCAN+rVV10 single point with density of states (12 atoms, 324 k-points, 1,734-point k-mesh for the density of states, spin-polarised): 3.8 min on 16 vCPUs (Intel Xeon)."]}}